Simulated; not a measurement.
{"material": "amorphous SiO₂/largely crystalline HfO₂ with an oxide layer of 75% Mg and 25% V", "family": "dipole layers between amorphous silica and largely crystalline hafnia", "design": {"dopant": "V", "codopant": "Mg", "share": 75}, "added_cations_1e14_per_cm2": {"Mg": 5.44, "V": 1.81}, "method": "Learned potentials made this structure. NEP89 quenched the two films, and PET-MAD relaxed them, and then, with every mass set to 25 u, melted the middle of the stack at 5000 K, held it at 3200 K for 4.5 ps, cooled it to 1400 K in 9 ps and then to 100 K, and relaxed it. r²SCAN at 500 eV (PAW, Γ point, dipole correction) then relaxed it for up to 12 steps, towards 0.12 eV/Å. Atoms tagged 0 stayed where the potentials put them, and those tagged 2 moved as one body. The undoped stacks' and crystalline oxides' values were calculated beforehand in the DFT code, with the same PAW files. A threshold shift is the vacuum step of a blank, which is the same stack with a layer of HfO₂, less this stack's.", "check_against_measurements": "This method missed its check: for six elements, differences between mean shifts were 0.32 V off, where 0.25 was allowed and predicting no change gives 0.44. That supports a large change's direction, and not its size. The other quantities are unchecked. No measured shift was compared for V.", "limits": "There is no silicon channel, gate metal or fixed charge, and the layer was put at the interface by hand. The potentials have no explicit long-range electrostatics. PET-MAD's energies favour large dipoles more than r²SCAN's do, so it probably exaggerates differences between layers. The slab's free faces can set its gap. The melt's height is fixed by an assumed volume for each oxide, which the added thickness mostly repeats.", "note": "This is one small glass. Its step scatters from glass to glass by 0.6 to 1.2 V, depending on the layer, so only the mean of many is a prediction. A state's shares are as the DFT code divides it among the atoms, and another division would give other shares.", "zero_of_the_shifts": "The blank only adds HfO₂ to HfO₂, which should shift nothing, yet its vacuum step lies 0.26 ± 0.05 V from that of the stack with no layer, for an unknown cause. So the zero of these shifts is unsure by about that much, and those from the blank were mostly more negative than the measured ones.", "threshold_shift_of_all_cells_V": {"mean": -0.298, "standard_error": 0.081, "cells": 127, "mean_from_the_stack_with_no_layer": -0.029}, "r2SCAN": {"vacuum_step_hafnia_less_silica_eV": -1.825, "slab_gap_eV": 2.737, "highest_filled_state_shares": {"O": 0.95, "Si": 0.04, "Hf": 0.0, "Mg": 0.01, "V": 0.0}, "lowest_empty_state_shares": {"O": 0.28, "Si": 0.0, "Hf": 0.04, "Mg": 0.01, "V": 0.68}, "threshold_shift_V": 0.827, "largest_force_left_eV_per_angstrom": 0.098, "dopants": {"Mg": {"effective_coordination_number": 4.22, "oxygen_bond_angstrom": 2.001, "share_of_its_oxygens_on_Si": 0.08, "share_of_its_oxygens_on_Hf": 0.75}, "V": {"effective_coordination_number": 3.59, "oxygen_bond_angstrom": 1.693, "share_of_its_oxygens_on_Si": 0.0, "share_of_its_oxygens_on_Hf": 0.5}}, "Si_O_Si_bridges": 47, "oxygens_on_one_Si": 2, "O_O_bonds": 0}, "structure_from_the_learned_potentials": {"cell_angstrom": [10.5, 10.5, 29.0], "elements": "O O Si Si Si Si O Si O O O Si O O O O O O O O Si Si Si Si O O O O O O O Si O O O O O O Si O Si O O O Si Si Si Si O O Si Si Si O O O Si O O O O O O Si Si Si O O O O O O Hf O O O Hf O Hf O O Hf Hf O Hf O O O O Hf O Hf Hf O O O O O O O O O O O O O O O O Hf O O Hf Hf O Hf O O O O Hf Hf Hf O Hf Hf Hf Hf O O O O O O Hf O O O O Hf Hf O O Hf Mg V O O O O V Mg O O O O O O O Mg Mg Mg Mg", "tags": "0100001111100111010100100100001000100110110110111110111110110001001100001121112222212221222111221122212121111112122221121212122112112221121121211111111111111111111", "positions_angstrom": [[1.488, 1.186, 7.131], [3.678, 1.447, 10.112], [5.208, 3.607, 6.475], [2.001, 6.512, 8.696], [0.108, 1.765, 7.825], [2.524, 10.424, 6.905], [0.307, 3.76, 11.269], [8.051, 1.058, 12.185], [3.488, 3.251, 11.931], [3.919, 0.411, 12.495], [6.937, 2.254, 12.164], [10.142, 4.735, 8.125], [2.964, 9.984, 8.424], [9.755, 8.814, 10.429], [4.777, 9.588, 10.347], [8.008, 0.446, 13.662], [0.076, 7.246, 5.331], [8.917, 8.305, 12.799], [6.92, 10.474, 6.343], [6.049, 9.269, 12.71], [5.449, 0.636, 6.677], [6.545, 5.991, 6.616], [4.158, 4.722, 11.69], [3.738, 6.014, 6.34], [5.057, 3.62, 8.091], [6.636, 3.845, 10.11], [7.717, 6.801, 5.86], [5.443, 2.107, 5.998], [2.614, 6.814, 5.507], [1.752, 9.341, 5.973], [2.31, 7.168, 10.129], [5.653, 4.68, 9.154], [9.348, 0.839, 7.316], [1.266, 7.563, 7.699], [7.297, 8.01, 10.866], [9.539, 5.99, 7.304], [3.376, 6.123, 7.925], [3.604, 8.308, 12.274], [9.562, 4.779, 10.98], [9.103, 8.836, 6.446], [4.66, 9.483, 11.946], [0.235, 1.752, 9.456], [10.342, 3.314, 7.345], [9.536, 1.613, 11.875], [6.874, 3.801, 11.711], [9.23, 7.217, 6.26], [3.2, 1.691, 11.635], [7.261, 8.064, 12.551], [4.455, 5.162, 10.153], [9.181, 4.517, 9.416], [0.288, 2.147, 11.043], [4.172, 0.146, 9.302], [2.487, 7.257, 11.741], [8.313, 4.481, 11.965], [9.963, 6.304, 11.214], [1.083, 7.87, 12.306], [10.05, 7.838, 11.724], [7.96, 9.428, 8.54], [1.606, 1.487, 11.74], [7.76, 0.071, 10.924], [6.523, 4.466, 6.049], [3.907, 4.44, 5.912], [3.986, 0.092, 6.157], [8.177, 9.213, 10.134], [1.427, 7.761, 6.083], [8.323, 10.082, 7.114], [5.617, 4.583, 12.407], [3.041, 5.782, 12.237], [5.176, 6.732, 6.149], [1.083, 5.178, 8.736], [6.45, 5.825, 8.267], [5.37, 0.556, 8.297], [7.451, 0.246, 15.545], [3.527, 2.274, 14.525], [7.507, 4.256, 21.847], [7.705, 8.935, 16.234], [7.617, 1.722, 19.544], [9.25, 5.616, 20.029], [7.508, 8.037, 23.225], [0.512, 6.791, 21.644], [4.007, 4.262, 21.856], [5.758, 5.373, 22.13], [4.005, 8.04, 23.231], [9.548, 7.863, 18.729], [5.758, 0.129, 22.138], [0.507, 4.261, 21.856], [9.257, 1.491, 23.618], [3.304, 5.84, 14.97], [2.256, 1.496, 23.626], [4.007, 2.792, 23.249], [5.757, 1.493, 23.616], [2.603, 9.655, 17.799], [7.658, 6.976, 19.479], [5.687, 6.049, 19.809], [2.257, 9.188, 23.662], [2.257, 3.941, 23.669], [4.333, 8.732, 18.795], [0.569, 10.292, 18.087], [9.254, 3.937, 23.667], [0.51, 9.515, 21.846], [4.0, 1.543, 21.663], [5.734, 0.714, 20.051], [2.256, 6.746, 23.609], [1.957, 7.951, 18.951], [7.506, 1.539, 21.661], [9.156, 3.848, 16.596], [0.674, 4.438, 14.843], [7.223, 8.781, 18.943], [9.304, 0.49, 16.328], [2.207, 4.031, 18.28], [5.843, 3.539, 16.322], [3.995, 6.791, 21.645], [8.938, 9.685, 17.967], [0.509, 8.039, 23.23], [5.759, 9.184, 23.657], [2.257, 0.134, 22.143], [7.507, 9.511, 21.839], [9.405, 2.7, 19.529], [7.566, 5.808, 17.9], [4.005, 9.516, 21.846], [0.528, 1.459, 19.46], [0.507, 2.792, 23.25], [3.802, 7.026, 19.541], [9.258, 6.741, 23.598], [0.491, 6.677, 19.422], [9.257, 5.372, 22.13], [2.257, 5.378, 22.134], [3.871, 1.69, 19.651], [4.292, 3.344, 18.584], [5.76, 3.938, 23.668], [5.43, 0.585, 15.506], [2.25, 5.562, 19.987], [5.755, 6.744, 23.596], [0.509, 1.543, 21.663], [7.507, 2.79, 23.246], [3.301, 8.225, 16.372], [9.186, 0.21, 19.885], [9.256, 9.182, 23.656], [0.599, 5.371, 17.81], [4.393, 2.248, 16.327], [9.259, 0.128, 22.139], [0.957, 2.454, 17.76], [7.506, 6.785, 21.642], [5.808, 4.749, 17.855], [5.764, 9.977, 18.433], [3.966, 6.667, 16.217], [2.14, 2.801, 19.911], [2.362, 0.257, 19.929], [7.299, 0.659, 17.834], [2.889, 3.63, 16.506], [10.205, 5.03, 16.087], [3.604, 0.324, 14.545], [4.073, 0.708, 17.881], [5.665, 6.491, 16.273], [3.75, 5.812, 17.843], [6.953, 3.48, 18.964], [6.856, 7.014, 13.631], [2.293, 0.129, 16.006], [9.332, 6.362, 15.611], [2.553, 3.992, 14.62], [0.626, 1.062, 16.408], [7.468, 7.058, 15.49], [8.818, 4.263, 18.519]]}, "structure_after_r2SCAN": {"cell_angstrom": [10.5, 10.5, 29.0], "elements": "O O Si Si Si Si O Si O O O Si O O O O O O O O Si Si Si Si O O O O O O O Si O O O O O O Si O Si O O O Si Si Si Si O O Si Si Si O O O Si O O O O O O Si Si Si O O O O O O Hf O O O Hf O Hf O O Hf Hf O Hf O O O O Hf O Hf Hf O O O O O O O O O O O O O O O O Hf O O Hf Hf O Hf O O O O Hf Hf Hf O Hf Hf Hf Hf O O O O O O Hf O O O O Hf Hf O O Hf Mg V O O O O V Mg O O O O O O O Mg Mg Mg Mg", "tags": "0100001111100111010100100100001000100110110110111110111110110001001100001121112222212221222111221122212121111112122221121212122112112221121121211111111111111111111", "positions_angstrom": [[1.488, 1.186, 7.131], [3.679, 1.436, 10.122], [5.208, 3.607, 6.475], [2.001, 6.512, 8.696], [0.108, 1.765, 7.825], [2.524, 10.424, 6.905], [0.3, 3.728, 11.272], [8.025, 1.038, 12.14], [3.465, 3.252, 11.878], [3.894, 0.37, 12.469], [6.913, 2.23, 12.098], [10.142, 4.735, 8.125], [2.964, 9.984, 8.424], [9.756, 8.771, 10.418], [4.765, 9.564, 10.332], [7.915, 0.421, 13.604], [0.076, 7.246, 5.331], [8.889, 8.281, 12.775], [6.92, 10.474, 6.343], [6.042, 9.226, 12.681], [5.449, 0.636, 6.677], [6.545, 5.991, 6.616], [4.152, 4.71, 11.669], [3.738, 6.014, 6.34], [5.057, 3.62, 8.091], [6.648, 3.857, 10.099], [7.717, 6.801, 5.86], [5.443, 2.107, 5.998], [2.614, 6.814, 5.507], [1.752, 9.341, 5.973], [2.299, 7.177, 10.126], [5.653, 4.68, 9.154], [9.348, 0.839, 7.316], [1.266, 7.563, 7.699], [7.293, 7.975, 10.825], [9.539, 5.99, 7.304], [3.376, 6.123, 7.925], [3.595, 8.287, 12.27], [9.56, 4.753, 10.987], [9.103, 8.836, 6.446], [4.651, 9.457, 11.926], [0.224, 1.736, 9.454], [10.342, 3.314, 7.345], [9.526, 1.578, 11.876], [6.866, 3.788, 11.698], [9.23, 7.217, 6.26], [3.192, 1.679, 11.644], [7.244, 8.02, 12.504], [4.46, 5.174, 10.146], [9.185, 4.516, 9.419], [0.276, 2.117, 11.04], [4.172, 0.146, 9.302], [2.471, 7.244, 11.736], [8.312, 4.445, 11.97], [9.973, 6.272, 11.235], [1.073, 7.857, 12.316], [10.042, 7.81, 11.725], [7.96, 9.428, 8.54], [1.595, 1.46, 11.734], [7.756, 0.041, 10.893], [6.523, 4.466, 6.049], [3.907, 4.44, 5.912], [3.986, 0.092, 6.157], [8.182, 9.181, 10.119], [1.427, 7.761, 6.083], [8.323, 10.082, 7.114], [5.601, 4.548, 12.398], [3.023, 5.764, 12.205], [5.176, 6.732, 6.149], [1.083, 5.178, 8.736], [6.45, 5.825, 8.267], [5.37, 0.556, 8.297], [7.175, 0.205, 15.418], [3.229, 2.211, 14.348], [7.184, 4.319, 21.658], [7.439, 8.911, 16.125], [7.299, 1.768, 19.352], [8.926, 5.656, 19.835], [7.185, 8.1, 23.037], [0.189, 6.853, 21.455], [3.684, 4.324, 21.667], [5.435, 5.435, 21.941], [3.683, 8.102, 23.043], [9.242, 7.882, 18.536], [5.435, 0.191, 21.95], [0.184, 4.323, 21.667], [8.934, 1.554, 23.43], [2.921, 5.871, 14.854], [1.933, 1.558, 23.437], [3.684, 2.854, 23.061], [5.435, 1.556, 23.427], [2.278, 9.699, 17.647], [7.336, 7.016, 19.285], [5.373, 6.095, 19.614], [1.935, 9.251, 23.474], [1.934, 4.003, 23.48], [4.026, 8.774, 18.635], [0.26, 10.332, 17.951], [8.931, 3.999, 23.479], [0.187, 9.577, 21.657], [3.677, 1.605, 21.474], [5.418, 0.763, 19.862], [1.933, 6.808, 23.42], [1.643, 7.969, 18.738], [7.183, 1.601, 21.472], [8.815, 3.868, 16.425], [0.382, 4.312, 14.686], [6.923, 8.838, 18.819], [9.001, 0.516, 16.221], [1.921, 4.064, 18.097], [5.553, 3.565, 16.141], [3.672, 6.853, 21.457], [8.654, 9.723, 17.834], [0.186, 8.101, 23.042], [5.436, 9.247, 23.469], [1.934, 0.197, 21.955], [7.184, 9.574, 21.651], [9.089, 2.747, 19.325], [7.238, 5.879, 17.674], [3.683, 9.578, 21.657], [0.215, 1.525, 19.271], [0.184, 2.854, 23.062], [3.488, 7.066, 19.355], [8.936, 6.804, 23.409], [0.179, 6.695, 19.22], [8.934, 5.434, 21.941], [1.934, 5.441, 21.946], [3.568, 1.737, 19.464], [4.009, 3.422, 18.465], [5.438, 4.0, 23.48], [5.146, 0.551, 15.362], [1.937, 5.603, 19.801], [5.433, 6.806, 23.408], [0.186, 1.606, 21.474], [7.184, 2.852, 23.058], [3.038, 8.314, 16.169], [8.865, 0.271, 19.72], [8.933, 9.244, 23.467], [0.303, 5.38, 17.621], [4.131, 2.24, 16.123], [8.936, 0.191, 21.95], [0.66, 2.503, 17.571], [7.183, 6.847, 21.453], [5.481, 4.774, 17.661], [5.46, 10.008, 18.254], [3.66, 6.735, 16.032], [1.829, 2.849, 19.73], [2.059, 0.307, 19.749], [6.978, 0.698, 17.649], [2.646, 3.627, 16.342], [9.93, 4.98, 15.906], [3.31, 0.231, 14.452], [3.762, 0.762, 17.694], [5.346, 6.515, 16.041], [3.438, 5.867, 17.646], [6.648, 3.527, 18.769], [6.812, 6.926, 13.528], [1.951, 0.144, 15.864], [9.154, 6.371, 15.443], [2.276, 3.974, 14.458], [0.31, 1.121, 16.219], [7.255, 6.992, 15.437], [8.481, 4.312, 18.334]]}, "run_times": ["melt and quench of 2 cells with the learned potential PET-MAD, 64 runs (163 atoms): 3,228 to 6,364 s each on 4 vCPUs (AMD EPYC, Intel Xeon).", "r²SCAN relaxation, 128 runs (163 atoms): 107 to 753 s each on 16 vCPUs (AMD EPYC, Intel Xeon).", "HSE06 single point, 4 runs (163 atoms): 547 to 902 s each on 16 vCPUs (AMD EPYC, Intel Xeon)."]}